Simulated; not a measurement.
{"material": "amorphous SiO₂/largely crystalline HfO₂ with an oxide layer of 75% Ce and 25% Eu", "family": "dipole layers between amorphous silica and largely crystalline hafnia", "design": {"dopant": "Eu", "codopant": "Ce", "share": 75}, "added_cations_1e14_per_cm2": {"Ce": 5.44, "Eu": 1.81}, "method": "Learned potentials made this structure. NEP89 quenched the two films, and PET-MAD relaxed them, and then, with every mass set to 25 u, melted the middle of the stack at 5000 K, held it at 3200 K for 4.5 ps, cooled it to 1400 K in 9 ps and then to 100 K, and relaxed it. r²SCAN in VASP at 420 eV (PAW, Γ point, dipole correction) then relaxed it for up to 12 steps, towards 0.12 eV/Å. Atoms tagged 0 stayed where the potentials put them, and those tagged 2 moved as one body. A threshold shift is the vacuum step of a blank, which is the same stack with a layer of HfO₂, less this stack's. The learned potential is poor for open 4f shells, so it melted Y in place of Eu, and only the DFT relaxation tells the two apart. There Eu is trivalent, with its 4f electrons held in the core, so their levels are left out of the gap. Our DFT code has no PAW file of Eu, Gd or Yb with 4f in the core, so VASP calculated these cells. The undoped ones are our DFT code's.", "check_against_measurements": "This method missed its check: for six elements, differences between mean shifts were 0.32 V off, where 0.25 was allowed and predicting no change gives 0.44. That supports a large change's direction, and not its size. The other quantities are unchecked. No measured shift was compared for Ce. No measured shift was compared for Eu.", "limits": "There is no silicon channel, gate metal or fixed charge, and the layer was put at the interface by hand. The potentials have no explicit long-range electrostatics. PET-MAD's energies favour large dipoles more than r²SCAN's do, so it probably exaggerates differences between layers. The slab's free faces can set its gap. The melt's height is fixed by an assumed volume for each oxide, which the added thickness mostly repeats.", "note": "This is one small glass. Its step scatters from glass to glass by 0.6 to 1.2 V, depending on the layer, so only the mean of many is a prediction. A state's shares are of its weight inside VASP's PAW spheres, and another division would give other shares.", "zero_of_the_shifts": "The blank only adds HfO₂ to HfO₂, which should shift nothing, yet its vacuum step lies 0.26 ± 0.05 V from that of the stack with no layer, for an unknown cause. So the zero of these shifts is unsure by about that much, and those from the blank were mostly more negative than the measured ones.", "threshold_shift_of_all_cells_V": {"mean": -0.483, "standard_error": 0.062, "cells": 123, "mean_from_the_stack_with_no_layer": -0.203}, "r2SCAN": {"vacuum_step_hafnia_less_silica_eV": -1.107, "slab_gap_eV": 1.306, "highest_filled_state_shares": {"O": 0.93, "Si": 0.0, "Hf": 0.07, "Ce": 0.0, "Eu": 0.0}, "lowest_empty_state_shares": {"O": 0.02, "Si": 0.0, "Hf": 0.0, "Ce": 0.98, "Eu": 0.0}, "threshold_shift_V": -0.183, "largest_force_left_eV_per_angstrom": 0.848, "dopants": {"Ce": {"effective_coordination_number": 4.44, "oxygen_bond_angstrom": 2.205, "share_of_its_oxygens_on_Si": 0.38, "share_of_its_oxygens_on_Hf": 0.46}, "Eu": {"effective_coordination_number": 5.75, "oxygen_bond_angstrom": 2.362, "share_of_its_oxygens_on_Si": 0.64, "share_of_its_oxygens_on_Hf": 0.27}}, "Si_O_Si_bridges": 39, "oxygens_on_one_Si": 18, "O_O_bonds": 0}, "structure_from_the_learned_potentials": {"cell_angstrom": [10.5, 10.5, 29.0], "elements": "O Si O Si O O O Si Si Si Si O O O O O O O Si O O O O O O O O Si Si O O O Si Si Si Si O O O O O Si O Si Si O O Si O O O Si Si Si O O Si O O O O O O O O O O Si Si O O Si O O O Hf Hf O O O O Hf Hf O O Hf O O O Hf Hf O Hf O O O O O O Hf Hf Hf O Hf Hf O O O O O O O O O Hf Hf Hf O O O O Hf Hf O O O Hf O O Hf O Hf Hf O Hf O O O O Hf O O O O O O O Ce Eu Ce Ce O O Ce O O O O Eu O Ce Ce O O O O O", "tags": "00011100100010000111001100100010110000110000111000011111110011111011111012211122112222122111112111222211121111111112222122222211112121212212222211111111111111111111111", "positions_angstrom": [[5.39, 8.342, 5.66], [2.246, 3.444, 5.744], [2.34, 6.485, 7.728], [1.315, 4.482, 12.652], [8.993, 5.374, 10.396], [3.183, 0.866, 11.324], [1.194, 2.421, 5.026], [0.856, 8.887, 6.242], [7.807, 4.442, 9.893], [4.861, 2.137, 6.358], [2.404, 6.354, 6.099], [0.125, 1.775, 7.351], [9.714, 9.497, 10.275], [1.341, 10.381, 5.805], [5.27, 7.155, 7.975], [6.27, 3.005, 6.37], [5.158, 4.375, 8.219], [3.508, 3.36, 10.096], [2.559, 2.267, 10.849], [4.997, 6.738, 12.167], [3.773, 2.955, 5.451], [7.704, 4.504, 8.254], [5.624, 9.443, 12.486], [6.382, 4.866, 13.431], [3.962, 6.274, 5.73], [1.108, 8.76, 7.84], [2.15, 8.099, 10.084], [6.443, 4.4, 7.223], [5.823, 9.786, 6.273], [7.312, 9.922, 5.685], [7.483, 0.24, 10.096], [1.628, 7.661, 5.504], [6.436, 5.927, 12.162], [7.195, 1.736, 10.671], [0.986, 2.712, 8.331], [5.941, 8.342, 8.831], [6.418, 5.698, 6.231], [5.719, 9.681, 7.902], [5.658, 1.741, 14.3], [1.594, 10.121, 16.074], [4.353, 1.982, 7.909], [0.433, 1.247, 5.848], [5.031, 0.62, 5.8], [8.786, 10.09, 6.237], [0.595, 8.878, 16.266], [5.048, 8.436, 10.176], [3.259, 8.612, 12.529], [1.553, 7.498, 8.741], [9.752, 8.802, 5.974], [9.444, 0.815, 5.386], [1.853, 4.984, 5.409], [5.814, 5.12, 14.963], [0.01, 5.24, 9.904], [4.718, 8.308, 11.759], [3.269, 1.709, 15.344], [7.381, 8.38, 16.468], [8.097, 9.648, 15.721], [5.809, 2.291, 10.034], [0.121, 3.906, 8.978], [8.699, 10.322, 7.853], [7.537, 8.329, 9.201], [6.556, 5.018, 10.791], [7.361, 1.517, 12.248], [0.257, 6.587, 9.091], [1.483, 1.864, 9.655], [2.088, 3.343, 7.343], [1.983, 3.021, 12.204], [8.47, 9.707, 9.294], [4.721, 3.038, 9.086], [8.224, 2.905, 10.23], [7.675, 0.562, 16.439], [5.295, 6.881, 6.374], [3.1, 9.521, 18.7], [7.815, 0.533, 23.97], [7.487, 9.283, 22.156], [7.746, 7.311, 18.347], [8.06, 4.074, 17.697], [9.646, 3.876, 19.003], [10.256, 0.538, 23.919], [4.958, 9.29, 21.96], [0.673, 0.351, 20.227], [5.271, 8.086, 16.437], [1.125, 4.033, 22.445], [2.564, 4.032, 23.972], [5.005, 7.538, 23.918], [8.961, 5.784, 23.545], [9.122, 7.316, 19.817], [7.815, 4.033, 23.974], [2.238, 2.283, 22.157], [3.596, 3.325, 16.718], [10.2, 9.116, 19.823], [0.199, 4.073, 13.766], [10.355, 5.61, 19.704], [1.25, 4.269, 20.386], [2.565, 0.532, 23.971], [6.9, 4.473, 15.975], [9.439, 3.524, 16.275], [7.123, 2.446, 18.533], [7.487, 2.285, 22.158], [3.71, 5.783, 23.546], [3.71, 9.282, 23.545], [6.375, 4.035, 22.446], [8.988, 6.081, 17.299], [5.327, 5.733, 19.625], [3.301, 0.273, 17.047], [2.237, 9.283, 22.157], [3.793, 7.202, 19.739], [6.265, 7.671, 20.231], [1.081, 7.598, 20.27], [4.302, 9.666, 15.535], [1.973, 1.854, 17.482], [7.323, 5.437, 19.061], [5.905, 4.001, 20.461], [1.12, 5.88, 18.146], [4.956, 2.441, 19.669], [1.124, 0.534, 22.446], [8.961, 2.284, 23.547], [10.256, 4.039, 23.916], [10.21, 2.29, 21.961], [5.852, 0.505, 20.148], [7.816, 7.533, 23.971], [1.125, 7.534, 22.443], [8.96, 9.283, 23.546], [2.565, 7.532, 23.969], [10.209, 9.293, 21.96], [10.208, 5.792, 21.96], [4.76, 9.065, 19.873], [5.614, 9.499, 18.05], [5.769, 6.791, 17.849], [7.022, 0.474, 18.339], [2.237, 5.782, 22.157], [2.279, 7.481, 18.454], [6.374, 7.534, 22.445], [1.824, 4.024, 16.091], [6.374, 0.533, 22.445], [4.328, 4.239, 18.466], [7.488, 5.783, 22.159], [10.256, 7.538, 23.916], [5.391, 6.733, 14.953], [3.71, 2.282, 23.547], [4.96, 2.289, 21.963], [5.005, 4.037, 23.918], [5.006, 0.535, 23.917], [4.958, 5.792, 21.962], [8.436, 9.684, 18.917], [7.611, 9.893, 14.23], [2.268, 5.526, 13.414], [0.16, 5.222, 15.892], [1.369, 9.579, 11.425], [1.044, 1.814, 14.799], [1.066, 2.344, 19.434], [0.558, 8.65, 17.916], [1.008, 7.519, 15.47], [8.289, 9.099, 12.283], [4.407, 4.413, 15.3], [7.584, 7.045, 12.33], [0.908, 5.143, 11.234], [9.65, 9.366, 15.838], [3.026, 7.156, 14.352], [4.714, 1.657, 17.657], [4.134, 0.418, 13.501], [7.626, 2.063, 14.347], [3.094, 2.014, 19.838], [3.358, 7.411, 16.741], [9.586, 1.41, 14.249], [1.863, 0.42, 13.465], [10.186, 8.961, 12.766]]}, "structure_after_r2SCAN": {"cell_angstrom": [10.5, 10.5, 29.0], "elements": "O Si O Si O O O Si Si Si Si O O O O O O O Si O O O O O O O O Si Si O O O Si Si Si Si O O O O O Si O Si Si O O Si O O O Si Si Si O O Si O O O O O O O O O O Si Si O O Si O O O Hf Hf O O O O Hf Hf O O Hf O O O Hf Hf O Hf O O O O O O Hf Hf Hf O Hf Hf O O O O O O O O O Hf Hf Hf O O O O Hf Hf O O O Hf O O Hf O Hf Hf O Hf O O O O Hf O O O O O O O Ce Eu Ce Ce O O Ce O O O O Eu O Ce Ce O O O O O", "tags": "00011100100010000111001100100010110000110000111000011111110011111011111012211122112222122111112111222211121111111112222122222211112121212212222211111111111111111111111", "positions_angstrom": [[5.39, 8.342, 5.66], [2.246, 3.444, 5.744], [2.34, 6.485, 7.728], [1.223, 4.336, 12.715], [8.959, 5.41, 10.362], [3.306, 0.898, 11.264], [1.194, 2.421, 5.026], [0.856, 8.887, 6.242], [7.802, 4.404, 9.888], [4.861, 2.137, 6.358], [2.404, 6.354, 6.099], [0.125, 1.775, 7.351], [9.724, 9.418, 10.272], [1.341, 10.381, 5.805], [5.27, 7.155, 7.975], [6.27, 3.005, 6.37], [5.158, 4.375, 8.219], [3.526, 3.389, 10.091], [2.599, 2.278, 10.841], [4.954, 6.62, 12.003], [3.773, 2.955, 5.451], [7.704, 4.504, 8.254], [5.664, 9.251, 12.494], [5.968, 4.385, 13.174], [3.962, 6.274, 5.73], [1.108, 8.76, 7.84], [2.296, 8.066, 10.006], [6.443, 4.4, 7.223], [5.823, 9.786, 6.273], [7.312, 9.922, 5.685], [7.575, 0.323, 10.142], [1.628, 7.661, 5.504], [6.241, 5.632, 12.122], [7.106, 1.754, 10.695], [0.986, 2.712, 8.331], [5.941, 8.342, 8.831], [6.418, 5.698, 6.231], [5.719, 9.681, 7.902], [5.678, 1.369, 14.548], [1.602, 9.256, 15.558], [4.353, 1.982, 7.909], [0.433, 1.247, 5.848], [5.031, 0.62, 5.8], [8.786, 10.09, 6.237], [0.35, 8.428, 16.118], [5.044, 8.455, 10.144], [3.259, 8.606, 12.352], [1.553, 7.498, 8.741], [9.752, 8.802, 5.974], [9.444, 0.815, 5.386], [1.853, 4.984, 5.409], [5.416, 4.576, 14.72], [0.008, 5.217, 9.939], [4.714, 8.204, 11.698], [3.126, 1.099, 15.294], [7.281, 7.998, 16.141], [8.035, 9.272, 15.406], [5.866, 2.313, 9.859], [0.121, 3.906, 8.978], [8.699, 10.322, 7.853], [7.531, 8.357, 9.272], [6.478, 4.953, 10.657], [6.758, 1.601, 12.235], [0.282, 6.594, 9.178], [1.508, 1.857, 9.65], [2.088, 3.343, 7.343], [1.99, 2.975, 12.183], [8.457, 9.753, 9.326], [4.71, 3.057, 9.055], [8.227, 2.916, 10.411], [7.471, 0.13, 16.076], [5.295, 6.881, 6.374], [2.908, 9.053, 18.637], [7.603, 0.038, 23.644], [7.275, 8.788, 21.831], [7.608, 6.823, 17.98], [7.788, 3.608, 17.368], [9.498, 3.496, 18.498], [10.044, 0.043, 23.593], [4.746, 8.795, 21.635], [0.48, -0.099, 19.943], [5.151, 7.586, 16.073], [0.912, 3.538, 22.12], [2.352, 3.537, 23.646], [4.793, 7.043, 23.593], [8.748, 5.288, 23.22], [8.962, 6.872, 19.422], [7.603, 3.538, 23.648], [2.025, 1.788, 21.832], [3.468, 2.698, 16.588], [9.942, 8.709, 19.552], [0.01, 3.837, 13.701], [10.176, 5.153, 19.418], [0.942, 3.75, 20.076], [2.353, 0.037, 23.646], [6.608, 3.999, 15.676], [9.054, 2.93, 15.912], [6.887, 1.974, 18.207], [7.275, 1.79, 21.832], [3.497, 5.288, 23.221], [3.498, 8.787, 23.22], [6.162, 3.54, 22.121], [8.745, 5.594, 16.871], [5.204, 5.256, 19.305], [3.223, -0.454, 16.791], [2.025, 8.788, 21.831], [3.665, 6.676, 19.429], [6.119, 7.177, 19.922], [0.866, 7.13, 19.998], [4.235, 9.144, 15.124], [1.56, 0.694, 17.245], [7.189, 4.978, 18.739], [5.787, 3.528, 20.151], [0.927, 5.514, 17.877], [4.822, 1.985, 19.416], [0.912, 0.038, 22.12], [8.749, 1.789, 23.221], [10.044, 3.544, 23.59], [9.998, 1.795, 21.636], [5.657, 0.012, 19.834], [7.603, 7.038, 23.645], [0.913, 7.038, 22.118], [8.748, 8.788, 23.22], [2.352, 7.037, 23.644], [9.997, 8.798, 21.634], [9.996, 5.297, 21.634], [4.634, 8.562, 19.578], [5.305, 9.054, 17.664], [5.639, 6.37, 17.536], [6.736, 0.017, 17.955], [2.025, 5.287, 21.831], [2.108, 7.093, 18.295], [6.162, 7.038, 22.12], [1.548, 3.194, 16.375], [6.162, 0.038, 22.119], [4.413, 3.787, 18.073], [7.275, 5.288, 21.834], [10.044, 7.043, 23.59], [5.027, 6.164, 14.742], [3.498, 1.787, 23.222], [4.747, 1.794, 21.637], [4.793, 3.542, 23.592], [4.794, 0.04, 23.592], [4.746, 5.297, 21.636], [8.216, 9.324, 18.618], [7.894, 9.243, 13.832], [2.042, 5.35, 13.651], [0.077, 4.702, 15.789], [1.455, 9.68, 11.191], [0.832, 1.101, 14.791], [0.808, 1.852, 18.971], [0.403, 8.312, 17.733], [0.444, 6.996, 15.394], [8.746, 8.233, 12.14], [4.1, 3.742, 15.094], [7.538, 6.497, 12.593], [0.814, 5.074, 11.324], [9.602, 9.311, 15.735], [2.461, 7.448, 14.171], [4.53, 1.027, 17.483], [4.353, 0.295, 13.36], [7.644, 1.991, 14.213], [2.873, 2.05, 19.23], [3.157, 7.241, 16.547], [9.465, 1.07, 13.771], [1.737, 0.208, 13.255], [10.69, 8.212, 12.584]]}, "run_times": ["melt and quench of 2 cells with the learned potential PET-MAD, 64 runs (167 atoms): 2,068 to 5,262 s each on 4 vCPUs (AMD EPYC, Intel Xeon).", "r²SCAN relaxation in VASP, 128 runs (167 atoms): 1,281 to 13,931 s each on 16 vCPUs (AMD EPYC, Intel Xeon).", "HSE06 single point in VASP, 4 runs (167 atoms): 1,666 to 3,541 s each on 16 vCPUs (AMD EPYC, Intel Xeon)."]}